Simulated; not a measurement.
{"reaction": "[Sr(C₂H₄NO₂)(H₂O)₇]⁺ ⇌ [Sr(C₂H₄NO₂)(OH)(H₂O)₆] + H⁺", "what": "Loss of a proton from Sr(II) with 1 × glycinate, at a net charge of +1", "ligand": {"name": "glycinate", "as_a_neutral_molecule": "C₂H₅NO₂", "SMILES_without_its_movable_protons,_and_with_its_donors_numbered": "[NH2:1]CC([O-:2])=[O:3]"}, "about": "An equilibrium in water at 25 °C and infinite dilution, of the sort that decides what wet etches, cleans and polishes dissolve and keep in solution. A complex here has one central atom, and is given in its lowest form found, with whatever number of bound waters that has. Ions and ligands are crossed to fill series, so many of these species would really precipitate, polymerise or react further, or form too slowly to be seen, and none of that is considered.", "series": ["Loss of a proton from M(II) with 1 × glycinate, at a net charge of +1", "Loss of a proton from Sr(II) with 1 × L, at a net charge of +1", "Loss of a proton from Sr(II) with n × glycinate, at a net charge of +2 − n", "Loss of a proton from Sr(II) with 1 × glycinate, at a net charge of q"], "method": {"solvent": "There are two models of the water, both inside a continuum. The fuller one gives each solute 12 explicit outer waters, beyond any that are bound to its centre. The other has no outer waters. The continuum has no hydrogen bonds, and hydrates small or highly charged ions too weakly, so without outer waters a reaction that neutralises charge is often too favourable by many powers of ten.", "structures": "The learned potential OrbMol-v2, with a cheap continuum and corrections from DFT, searched the number of bound waters, the donors, the protons' places, the shape and the conformation. The lowest forms were then relaxed in B3LYP-D4 by PySCF, in C-PCM water with SMD's radii, with def2-SVP on H to F, def2-TZVP on heavier atoms (less the main groups' f functions), and diffuse functions on N, chalcogens and halogens. They were ranked by their free energy in ωB97M-V, the main method, less 8 kJ/mol for each bound water, which is our estimate of its gain from outer waters. The lowest was given outer waters, as were any close second and any likely form with one or two more bound waters, which may last only among outer ones. The lowest of those was then taken, by that method and the potential's vibrations, or by DFT's own where those were in doubt. It's used in every method. The model with no outer waters uses the form from which that cluster was begun, which needn't be its own lowest. Except under its clusters, a species is described below as it is with no outer waters.", "outer_waters": "The learned potential searched about 250 arrangements of the outer waters on that form, and B3LYP-D4 relaxed the whole of the likeliest cluster in which the solute keeps its protons and ligands. Its vibrations are from one-sided differences of DFT's forces, less the potential's estimate of their anharmonic error. A solute X has the chemical potential of X(H₂O)₁₂, less that of (H₂O)₁₂ at a twelfth of the liquid's concentration. One minimum so stands for the liquid's many arrangements. Bound waters may come off as it relaxes, which leaves more than 12 outer ones, and those further ones are subtracted at water's own chemical potential. The solute's conformation isn't searched again among the waters, so it may keep an inner hydrogen bond that they would really open. A free ligand, or an ion with only water's ligands, usually has the mean of two or three independent searches. Any CCSD(T) value with outer waters is ωB97M-V's, plus what CCSD(T) changes in the reaction without them, in which each proton is for this counted as H₃O⁺ less H₂O. There is none if a species has another form among the waters.", "free_energies": "All methods share the terms for nuclear motion: a rigid rotor with B3LYP-D4's unscaled harmonic vibrations, from differences of its forces, with Grimme's free-rotor entropy for modes under about 100 cm⁻¹. Small imaginary wavenumbers, which waters' nearly free turns often give, count as real. The terms include the spin's multiplicity and the symmetry number, which for a complex and its clusters is that of its donors on the nearest ideal polyhedron, halved if it's chiral and its ligand isn't. A linear complex has the whole molecule's, if that is larger. Other forms, conformers and orbital degeneracy aren't counted. Solutes are at 1 mol/L, and water is the pure liquid.", "energies": "Final energies are single points by PySCF, in the def2-TZVPD basis with density fitting, in SMD's continuum of water at 25 °C, with SMD18's radii for Br and I and at least 2 Å for each metal. Elements past Kr have def2's scalar-relativistic core potentials, and there is no other relativity, no spin–orbit coupling and no counterpoise correction. The second continuum is C-PCM, with 1.2 times the van der Waals radii (1.32 Å for H, and at least 2.4 Å for metals) and no surface tensions. The values in a vacuum are on the same structures. There most ions with two or more negative charges don't bind their last electrons, which only the basis holds in.", "water": "With outer waters, a water molecule's chemical potential is the step from (H₂O)₁₂ to (H₂O)₁₃, by the means of about 16 searches of each. Without them, it's that of one molecule in the continuum, at 55.34 mol/L.", "protons": "With outer waters, the proton's chemical potential is calculated, as the step from (H₂O)₁₂ to H⁺(H₂O)₁₂. Without them it isn't calculated: its hydration free energy is −1112.5 kJ/mol, which Tissandier and colleagues derived from measurements (as given by Kelly, Cramer and Truhlar, J. Phys. Chem. B 111, 408).", "properties": "Charges, spins and Wiberg's bond orders are of ωB97M-V's orbitals in SMD, in intrinsic atomic orbitals that are built on the free atoms' Hartree–Fock orbitals. The frontier levels are that calculation's too, where the lowest empty one is often a diffuse state, and the dipole is about the centre of mass.", "tests": "Of 464 species that were searched again with twice the starts, 13 came out over 14 kJ/mol lower with outer waters, which is 2.5 powers of ten in a constant, and 13 as much higher. The largest fall was 25 kJ/mol. Of 925 searches of outer waters on ions that had several, 1 ended over 25 kJ/mol above their middle one, or the lower of two. Such a stray is left out, but wouldn't be noticed in a complex with a ligand, which nearly always has only one. In 189 reactions with no outer waters, ωB97M-V/def2-QZVPPD was 2.9 kJ/mol from the main method on average (4.2% of their free energies' mean size). In 189 reactions with no outer waters, ωB97M-V by Psi4 was 0.9 kJ/mol from the main method on average (1.3% of their free energies' mean size).", "runs": "The runs below include those on rival forms, whose warnings needn't apply to the forms that are used."}, "results": [{"model": "with 12 outer waters", "equation": "[Sr(C₂H₄NO₂)(H₂O)₇]⁺ ⇌ [Sr(C₂H₄NO₂)(OH)(H₂O)₆] + H⁺", "known_error": "Against 183 pKa values of complexes and oxoacids that were measured, or follow from measured constants, ωB97M-V's values with 12 outer waters were 1.6 powers of ten off on average (26% of their mean size), with a mean error of −0.3. The other methods' average misses were: PBE0-D3(BJ) 2.2, r²SCAN-D4 2.6, CCSD(T) 2.1 (on 81). Between like-charged cases that differ only in the ion or the ligand, the 1548 changes were off by 55% of their measured mean size, and 90% of the 1221 of a power of ten or more had the right sign. Within one oxidation state, the 563 changes were off by 80% of their measured mean size, and 85% of the 362 of a power of ten or more had the right sign. The check of ωB97M-V, whose marks were 2 powers of ten, 50% and 85%, was missed. For the 50 with this case's charges, the mean error was −0.1, with a standard deviation of 2.5. For the 4 with this ion, the mean error was +0.3. Too few have this ligand to give an error for those.", "scatter": "Independent searches of one solute's outer waters scatter by about 6 kJ/mol, which here is a standard deviation of about 1.4 in the value.", "pKa": {"ωB97M-V": 9.8, "PBE0-D3(BJ)": 6.5, "r²SCAN-D4": 6.1}, "agreement": "The 3 methods agree in sign, and span 3.7, or 38% of ωB97M-V's value. They share the structures and the model of the water, whose errors aren't in that spread."}, {"model": "with no outer waters", "equation": "[Sr(C₂H₄NO₂)(H₂O)₇]⁺ ⇌ [Sr(C₂H₄NO₂)(OH)(H₂O)₆] + H⁺", "known_error": "Against 184 pKa values of complexes and oxoacids that were measured, or follow from measured constants, ωB97M-V's values with no outer waters were 3.7 powers of ten off on average (61% of their mean size), with a mean error of −1.6. The other methods' average misses were: PBE0-D3(BJ) 3.7, r²SCAN-D4 3.6, LC-ωPBE-D3(BJ) 3.8, CCSD(T) 4.3 (on 98). Between like-charged cases that differ only in the ion or the ligand, the 1583 changes were off by 91% of their measured mean size, and 87% of the 1256 of a power of ten or more had the right sign. Within one oxidation state, the 564 changes were off by 118% of their measured mean size, and 85% of the 363 of a power of ten or more had the right sign. The check of ωB97M-V, whose marks were 2 powers of ten, 50% and 85%, was missed. For the 50 with this case's charges, the mean error was −2.6, with a standard deviation of 3.1. For the 4 with this ion, the mean error was −0.3. Too few have this ligand to give an error for those.", "pKa": {"ωB97M-V": 16.8, "PBE0-D3(BJ)": 18.4, "r²SCAN-D4": 16.9, "LC-ωPBE-D3(BJ)": 19.4}, "agreement": "The 4 methods agree in sign, and span 2.6, or 15% of ωB97M-V's value. They share the structures and the model of the water, whose errors aren't in that spread.", "in_another_continuum": {"ωB97M-V in C-PCM": 16.4}}], "free_energy's_parts_kJ_per_mol": {"ωB97M-V energy in a vacuum": 1059.0, "ωB97M-V SMD solvation": 184.2, "the protons' cited hydration": -1112.5, "B3LYP-D4 nuclear motion, with spin and symmetry": -35.0, "total with no outer waters": 95.7, "ωB97M-V change to the model with outer waters": -40.0, "total with 12 outer waters": 55.7}, "species": [{"species": "[Sr(C₂H₄NO₂)(H₂O)₇]⁺", "spin": "singlet", "coordination_number": 8, "shape": "dodecahedral", "bonds_to_the_centre": [{"donor": "carboxyl O of C₂H₄NO₂", "B3LYP-D4_lengths_Å": [2.616], "ωB97M-V_bond_orders": [0.05]}, {"donor": "H₂O", "B3LYP-D4_lengths_Å": [2.589, 2.591, 2.609, 2.61, 2.612, 2.64, 2.728], "ωB97M-V_bond_orders": [0.06, 0.06, 0.05, 0.05, 0.05, 0.05, 0.04]}], "ωB97M-V_charges_e": {"Sr": 1.78, "C₂H₄NO₂": -0.72, "H₂O, on average": -0.01}, "most_positive_proton": {"on": "O", "ωB97M-V_charge_e": 0.426, "B3LYP-D4_bond_length_Å": 0.969}, "ωB97M-V_levels_eV": {"highest filled": -9.729, "lowest empty": 0.356}, "ωB97M-V_dipole_D": 17.42, "ωB97M-V_SMD_solvation_energy_kJ_per_mol": -346.6, "B3LYP-D4_zero_point_energy_kJ_per_mol": 612.0, "symmetry_number": 1, "searched": {"relaxations by the learned potential": 528, "constitutions ranked by DFT": 93, "forms that DFT began to relax": 12}, "other_forms": [{"form": "[Sr(C₂H₄NO₂)(H₂O)₆]⁺", "spin": "singlet", "shape": "square antiprismatic", "donors": {"amine N of C₂H₄NO₂": 1, "carboxyl O of C₂H₄NO₂": 1, "H₂O": 6}, "free_energy_above_it_with_no_outer_waters_kJ_per_mol": {"ωB97M-V": 3.2, "PBE0-D3(BJ)": 6.2, "r²SCAN-D4": 12.3, "LC-ωPBE-D3(BJ)": -0.7}}, {"form": "[Sr(C₂H₄NO₂)(H₂O)₅]⁺", "spin": "singlet", "shape": "pentagonal bipyramidal", "donors": {"amine N of C₂H₄NO₂": 1, "carboxyl O of C₂H₄NO₂": 1, "H₂O": 5}, "free_energy_above_it_with_no_outer_waters_kJ_per_mol": {"ωB97M-V": 4.1, "PBE0-D3(BJ)": 3.7, "r²SCAN-D4": 14.4, "LC-ωPBE-D3(BJ)": -4.9}}], "B3LYP-D4_harmonic_wavenumbers_cm⁻¹": "70i 70i 3i 37 40 49 53 56 64 69 73 79 83 93 96 103 104 106 117 138 143 153 163 166 172 179 188 192 201 215 222 226 234 244 263 295 318 322 329 341 353 366 417 474 504 600 630 640 696 770 886 914 976 1040 1086 1162 1295 1364 1417 1469 1561 1571 1571 1574 1575 1590 1591 1598 1635 2891 3010 3110 3341 3492 3557 3566 3767 3769 3771 3773 3820 3824 3828 3845 3849 3850 3855", "B3LYP-D4_atoms_Å": "Sr 0.000 0.000 0.000; N 2.971 -2.093 2.391; C 1.953 -2.134 3.444; C 0.552 -1.824 2.917; O 0.326 -1.979 1.679; O -0.311 -1.421 3.742; H 2.865 -2.889 1.758; H 3.899 -2.182 2.808; H 2.199 -1.386 4.211; H 1.894 -3.113 3.958; O 0.795 0.502 -2.412; O 0.543 2.530 0.336; O 2.355 0.203 1.063; O -1.540 0.372 2.074; O -2.033 1.380 -0.965; O 1.284 -2.259 -0.831; O -1.773 -1.692 -0.902; H 0.933 1.381 -2.798; H 1.330 -0.101 -2.951; H 1.405 2.885 0.601; H 0.069 3.274 -0.065; H 3.127 0.660 0.701; H 2.700 -0.635 1.515; H -1.662 1.231 2.506; H -1.240 -0.248 2.786; H -2.559 1.955 -0.388; H -1.993 1.848 -1.813; H 1.223 -2.502 0.118; H 2.233 -2.208 -1.020; H -1.526 -2.549 -1.283; H -2.525 -1.386 -1.432", "its_clusters_with_outer_waters": [{"hydrogen_bonds_given_to_the_outer_waters": 13, "hydrogen_bonds_taken_from_them": 6, "ωB97M-V_charge_on_them_e": 0.27, "B3LYP-D4_bonds_to_the_centre_Å": {"carboxyl O of C₂H₄NO₂": [2.522], "H₂O": [2.57, 2.657, 2.677, 2.684, 2.711, 2.713, 2.753]}, "ωB97M-V_chemical_potential_less_that_with_no_outer_waters_kJ_per_mol": 30.0}], "the_first_cluster's_B3LYP-D4_atoms_Å": "Sr 0.000 0.000 0.000; N 2.139 -2.367 2.805; C 0.880 -2.537 3.535; C -0.340 -2.143 2.702; O -0.205 -2.054 1.449; O -1.421 -1.925 3.318; H 2.200 -3.032 2.030; H 2.926 -2.566 3.424; H 0.896 -1.907 4.437; H 0.712 -3.577 3.877; O 1.779 1.091 -1.730; O 0.267 2.651 0.514; O 2.130 0.050 1.589; O -1.890 0.323 1.712; O -1.872 1.378 -1.342; O 1.769 -1.762 -1.161; O -1.290 -1.643 -1.674; H 1.558 2.028 -1.937; H 1.710 0.622 -2.580; H 0.904 2.793 1.256; H 0.621 3.115 -0.267; H 2.914 0.062 1.000; H 2.180 -0.842 2.081; H -2.553 1.002 1.970; H -1.958 -0.419 2.351; H -2.090 2.246 -0.941; H -1.514 1.558 -2.247; H 1.823 -2.663 -0.753; H 2.657 -1.379 -1.025; H -0.837 -1.578 -2.537; H -2.212 -1.323 -1.829; O 3.952 0.013 -0.531; H 3.352 0.602 -1.046; H 4.858 0.278 -0.749; O -3.771 -0.492 -1.775; H -4.192 -0.356 -2.637; H -3.228 0.321 -1.618; O 0.757 -0.975 -3.586; H 1.231 -1.419 -2.841; H 1.082 -1.394 -4.397; O -0.192 -5.315 0.974; H -0.860 -4.926 0.352; H -0.241 -6.272 0.831; O -0.677 1.602 -3.771; H -0.200 0.749 -3.800; H -1.281 1.614 -4.552; O 2.104 -4.160 0.094; H 2.599 -4.813 -0.423; H 1.287 -4.632 0.400; O -2.429 1.733 -5.883; H -3.022 0.967 -5.932; H -1.997 1.761 -6.752; O 1.912 2.522 2.674; H 2.776 2.960 2.672; H 2.089 1.588 2.388; O -2.250 3.616 0.295; H -1.307 3.409 0.515; H -2.271 4.552 0.048; O -1.968 -4.144 -0.726; H -1.661 -3.280 -1.095; H -2.182 -4.687 -1.499; O -3.710 2.345 2.213; H -3.592 2.769 3.077; H -3.249 2.937 1.570; O 0.668 3.529 -2.257; H 1.146 4.202 -2.766; H 0.134 3.025 -2.912"}, {"species": "[Sr(C₂H₄NO₂)(OH)(H₂O)₆]", "spin": "singlet", "coordination_number": 8, "shape": "distorted dodecahedral", "bonds_to_the_centre": [{"donor": "carboxyl O of C₂H₄NO₂", "B3LYP-D4_lengths_Å": [2.608], "ωB97M-V_bond_orders": [0.05]}, {"donor": "OH", "B3LYP-D4_lengths_Å": [2.572], "ωB97M-V_bond_orders": [0.05]}, {"donor": "H₂O", "B3LYP-D4_lengths_Å": [2.573, 2.601, 2.612, 2.701, 2.704, 2.745], "ωB97M-V_bond_orders": [0.06, 0.05, 0.06, 0.04, 0.04, 0.04]}], "ωB97M-V_charges_e": {"Sr": 1.79, "C₂H₄NO₂": -0.73, "H₂O, on average": -0.06, "OH": -0.72}, "most_positive_proton": {"on": "O", "ωB97M-V_charge_e": 0.424, "B3LYP-D4_bond_length_Å": 0.969}, "ωB97M-V_levels_eV": {"highest filled": -9.694, "lowest empty": 0.464}, "ωB97M-V_dipole_D": 9.78, "ωB97M-V_SMD_solvation_energy_kJ_per_mol": -162.3, "B3LYP-D4_zero_point_energy_kJ_per_mol": 585.4, "symmetry_number": 0.5, "searched": {"relaxations by the learned potential": 176, "constitutions ranked by DFT": 32, "forms that DFT began to relax": 9}, "other_forms": [{"form": "[Sr(C₂H₄NO₂)(OH)(H₂O)₄]", "spin": "singlet", "shape": "capped octahedral", "donors": {"amine N of C₂H₄NO₂": 1, "carboxyl O of C₂H₄NO₂": 1, "H₂O": 4, "OH": 1}, "free_energy_above_it_with_no_outer_waters_kJ_per_mol": {"ωB97M-V": -0.8, "PBE0-D3(BJ)": -2.4, "r²SCAN-D4": 8.9, "LC-ωPBE-D3(BJ)": -10.1}}, {"form": "[Sr(C₂H₄NO₂)(OH)(H₂O)₄]", "spin": "singlet", "shape": "octahedral", "donors": {"carboxyl O of C₂H₄NO₂": 1, "H₂O": 4, "OH": 1}, "free_energy_above_it_with_no_outer_waters_kJ_per_mol": {"ωB97M-V": 3.3, "PBE0-D3(BJ)": 4.9, "r²SCAN-D4": 13.7, "LC-ωPBE-D3(BJ)": -1.9}}], "B3LYP-D4_harmonic_wavenumbers_cm⁻¹": "60i 21 26 46 51 58 60 72 73 87 91 103 106 113 126 127 144 145 152 169 186 197 210 222 227 234 244 260 278 280 299 311 314 322 331 341 357 395 456 500 505 537 599 630 640 698 754 884 912 933 982 1004 1039 1086 1163 1294 1364 1418 1469 1559 1575 1578 1580 1588 1589 1598 1630 2872 2910 2983 3008 3110 3360 3492 3565 3593 3768 3819 3821 3822 3824 3829 3844 3848", "B3LYP-D4_atoms_Å": "Sr 0.000 0.000 0.000; N 2.657 -3.075 -1.423; C 2.159 -2.769 -2.767; C 1.421 -1.433 -2.828; O 0.602 -1.254 -3.769; O 1.661 -0.572 -1.928; H 3.050 -4.018 -1.410; H 3.420 -2.443 -1.171; H 1.460 -3.559 -3.080; H 2.959 -2.729 -3.531; O 0.527 -2.513 0.167; O 2.641 -0.058 0.563; O -1.852 1.368 1.146; O -1.291 0.067 -2.270; O 0.027 0.509 2.655; O 0.748 2.401 -0.666; O -2.451 -1.065 0.628; H 0.417 -3.125 0.908; H 1.353 -2.811 -0.340; H 2.761 -0.307 -0.377; H 3.140 0.764 0.679; H -2.310 2.206 0.998; H -2.161 -0.346 -2.376; H -0.710 -0.350 -2.954; H -0.753 1.047 2.307; H 0.671 1.150 2.990; H 0.531 3.180 -0.132; H 1.606 2.601 -1.070; H -2.491 -0.097 0.916; H -2.567 -1.587 1.435", "its_clusters_with_outer_waters": [{"hydrogen_bonds_given_to_the_outer_waters": 10, "hydrogen_bonds_taken_from_them": 10, "ωB97M-V_charge_on_them_e": -0.24, "B3LYP-D4_bonds_to_the_centre_Å": {"carboxyl O of C₂H₄NO₂": [2.586], "OH": [2.571], "H₂O": [2.644, 2.647, 2.661, 2.675, 2.699, 2.97]}, "ωB97M-V_chemical_potential_less_that_with_no_outer_waters_kJ_per_mol": -17.1}], "the_first_cluster's_B3LYP-D4_atoms_Å": "Sr 0.000 0.000 0.000; N 1.266 -3.979 -1.074; C 0.213 -3.766 -2.065; C 0.052 -2.306 -2.474; O -0.877 -2.026 -3.281; O 0.833 -1.438 -1.981; H 1.271 -4.960 -0.787; H 2.184 -3.797 -1.485; H -0.752 -4.088 -1.643; H 0.356 -4.347 -2.994; O 0.928 -2.261 1.016; O 2.567 0.690 0.122; O -2.298 0.398 1.081; O -1.570 0.385 -2.092; O 0.623 0.387 2.597; O 0.076 2.671 0.120; O -2.104 -2.085 0.206; H 1.799 -2.074 1.427; H 1.090 -2.926 0.270; H 3.048 0.893 -0.724; H 2.654 1.492 0.674; H -3.101 0.526 0.552; H -2.534 0.421 -1.877; H -1.445 -0.419 -2.650; H -0.170 0.118 3.120; H 1.339 -0.222 2.849; H -0.737 2.918 0.634; H 0.811 2.885 0.737; H -2.315 -1.200 0.628; H -1.876 -2.655 0.969; O -1.824 -0.462 3.484; H -2.182 -0.107 2.606; H -2.377 -0.089 4.186; O 3.772 1.224 -2.246; H 3.020 1.027 -2.869; H 3.949 2.171 -2.348; O 0.312 4.288 -2.073; H 1.250 4.515 -2.161; H 0.258 3.736 -1.252; O -4.344 -2.383 -1.229; H -3.543 -2.392 -0.637; H -5.051 -2.815 -0.727; O -1.075 -3.081 2.696; H -1.379 -2.236 3.092; H -0.271 -2.827 2.180; O -4.221 0.368 -1.350; H -4.410 -0.601 -1.343; H -4.861 0.753 -1.967; O 1.687 0.480 -3.784; H 0.969 1.156 -3.842; H 1.328 -0.205 -3.173; O -2.148 2.958 1.647; H -1.886 3.083 2.571; H -2.229 1.957 1.522; O -0.442 2.251 -3.804; H -0.168 3.013 -3.242; H -0.943 1.662 -3.194; O 2.049 2.688 2.056; H 2.350 3.326 2.719; H 1.538 1.997 2.534; O -3.164 -3.556 -3.511; H -3.662 -3.211 -2.740; H -2.307 -3.070 -3.465; O 3.162 -1.086 2.155; H 3.187 -0.474 1.384; H 4.065 -1.414 2.271"}], "run_times": ["a search by a learned potential (OrbMol-v2, with a cheap continuum), with single points by B3LYP-D4 in C-PCM water in PySCF, 2 runs (3 to 34 atoms): 18 to 1,107 s each on 8 vCPUs (AMD EPYC).", "relaxation of the likeliest forms by B3LYP-D4 in C-PCM water, in PySCF, 4 runs (31 to 34 atoms): 653 to 1,785 s each on 16 vCPUs (AMD EPYC, Intel Xeon).", "a search by a learned potential (OrbMol-v2, with a cheap continuum), with single points and forces by B3LYP-D4 in C-PCM water in PySCF, 3 runs (33 to 34 atoms): 1,331 to 1,625 s each on 8 vCPUs (AMD EPYC).", "relaxation of the likeliest forms by B3LYP-D4 in C-PCM water, in PySCF (3 atoms): 17 s on 4 vCPUs (AMD EPYC).", "vibrations by B3LYP-D4 in C-PCM water, in PySCF (3 atoms): 5 s on 4 vCPUs (AMD EPYC).", "def2-TZVPD single points in PySCF, in four functionals in SMD water, and in ωB97M-V also in C-PCM and a vacuum, 9 runs (3 to 28 atoms): 11 to 1,083 s each on 4 vCPUs (AMD EPYC, Intel Xeon).", "def2-TZVPD single points in PySCF, in four functionals in SMD water, and in ωB97M-V also in C-PCM and a vacuum, 6 runs (30 to 34 atoms): 724 to 1,084 s each on 8 vCPUs (AMD EPYC).", "vibrations by B3LYP-D4 in C-PCM water, in PySCF, 6 runs (24 to 31 atoms): 516 to 1,458 s each on 16 vCPUs (AMD EPYC, Intel Xeon).", "a search of outer waters by a learned potential (OrbMol-v2, with a cheap continuum), 2 runs (66 to 67 atoms): 865 to 1,538 s each on 32 vCPUs (AMD EPYC, Intel Xeon).", "relaxation with outer waters by B3LYP-D4 in C-PCM water, in PySCF, 2 runs (66 to 67 atoms): 814 to 1,029 s each on 32 vCPUs (AMD EPYC).", "vibrations with outer waters by B3LYP-D4 in C-PCM water, in PySCF, 8 runs (66 to 67 atoms): 2,621 to 4,534 s each on 32 vCPUs (AMD EPYC, Intel Xeon).", "def2-TZVPD single points in PySCF, in three functionals in SMD water, 2 runs (66 to 67 atoms): 1,115 to 1,336 s each on 32 vCPUs (AMD EPYC, Intel Xeon)."]}